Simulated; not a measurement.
{"formula": "BaAgCuBr5", "space_group": "C2/c", "property": "magnetic ground state among collinear orders", "method": {"name": "r²SCAN+rVV10", "program": "dft", "known_error": "On oxides and halides that come out as metals without a U in our tests, it told rightly whether a magnet has a net moment or is an antiferromagnet in 25 of 44, and gave moments to 32 of 38 that have no magnetic order. Its competing phases and elements may have used any of our builds. Put on one zero, their energies agreed within 0.13 meV per atom in nine of ten, but about one magnetic run in fifty ended in another state."}, "notes": ["The moments are spins alone, and a site's is that within a sphere whose radius is about 0.4 of its atom's shortest bond.", "A label such as Br2 counts that element's sites, in the structure's order.", "r²SCAN binds monovalent Cu in halides too weakly against divalent Cu and the metal, by 0.3 to 0.5 eV for each Cu atom in our tests against measurement. So it makes the real CuCl, CuBr and CuI unstable, and halides with less Cu too stable.", "Without a U, r²SCAN+rVV10 can turn an insulating oxide or halide with moments into a metal.", "r²SCAN+rVV10 can give a metal moments that are too large, or that the real one lacks, and can choose the wrong order."], "caution": "Some of these results are doubtful; see the notes after them.", "values": {"magnetic_order": "antiferromagnetic", "kind_of_order_is_decided_in_this_method": true, "net_moment_μB_per_formula_unit": 0.0, "site_moments_μB": {"Cu": [0.33, -0.33], "Br2": [0.03, -0.03], "Br3": [0.04, -0.04]}, "list_of_orders": [{"order": "the ground state's order (spins opposed in all of the Cu–Cu pairs at 5.54 Å and all at 6.24 Å)", "energy_meV_per_magnetic_atom": -5.5}, {"order": "spins opposed in none of the Cu–Cu pairs at 5.54 Å and half at 6.24 Å", "energy_meV_per_magnetic_atom": -5.1}, {"order": "spins opposed in none of the Cu–Cu pairs at 5.54 Å and all at 6.24 Å", "energy_meV_per_magnetic_atom": -4.1}, {"order": "spins opposed in all of the Cu–Cu pairs at 5.54 Å and none at 6.24 Å", "energy_meV_per_magnetic_atom": -3.8}, {"order": "parallel spins", "energy_meV_per_magnetic_atom": 0}]}, "structure": {"cell": {"a": 8.672, "b": 12.801, "c": 9.307, "beta": 111.46}, "sites": [["Ag", "4a", 0, 0, 0], ["Ba", "4e", 0, 0.3412, 0.25], ["Cu", "4e", 0, 0.6624, 0.25], ["Br", "4e", 0, 0.0867, 0.25], ["Br", "8f", 0.1029, 0.2211, 0.604], ["Br", "8f", 0.1719, 0.4478, 0.9545]], "relaxed_in": "r²SCAN+rVV10", "starting_structure": "a calculated one from the Alexandria database"}, "ground_state": {"method": "r²SCAN+rVV10", "program": "dft", "energy_above_hull_meV_per_atom": 65}, "notes_on_the_results": {"notes": ["By their coarse meshes of k-points, the list's energies can be several meV off.", "Spins are opposed in all of the Cu–Cu pairs at 5.54 Å and in all at 6.24 Å. The spins form alternating (001) layers, 4.3 Å apart.", "This is the lowest state found from nine collinear starts. The list's distances and energies, per Cu, are from rougher runs with fewer k-points, on the structure relaxed from parallel spins. With the full k-points, and relaxed only where that promised a gain, this state lies 9.4 meV per Cu below parallel spins. Relaxing this order promised next to no gain, so its structure is the one to which the parallel start relaxed. The list leaves out further states, from −2.3 up."]}}